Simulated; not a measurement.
{"formula": "Ba2SrAs", "space_group": "R3m", "property": "orbital make-up of the electronic states", "method": {"name": "r²SCAN+rVV10, with Löwdin's projections of the states", "program": "our DFT code", "known_error": "In our tests on 61 crystals, our DFT code and VASP agreed within 0.05 eV on a centre and 1 point on a share nine times in ten, but another choice of orbitals often changes a share by 10 to 60% of itself, and typically moves a centre by 0.1 eV, or by 0.3 for an early metal's d and 0.7 for a metal's p."}, "notes": ["Our DFT code projects the states on free atoms' orbitals, made orthogonal by Löwdin's method, and our own script averages over energy, so counts and shares are approximate.", "A shell's centre is the mean energy of the middle 80% of its filled states, over all its element's atoms, and its marks are the means around their 10% and 90% points. Its count includes its share of the bonds, so a formally empty shell has one too.", "Energies are from the Fermi level, and states are counted down to −17 eV. A shell may have gaps between its marks, so its centre is a mean and needn't be a level. Weight in a distant band can pull a mark far out, and the centre too.", "Densities of states are of both spins, and are converged to about 5%, except beside narrow peaks and in dips. Those at the Fermi level are averaged over about 0.1 eV, so beside a steep edge they take in its tail.", "The rest of the states lies in shells that aren't named, such as most elements' outer s, or in no orbital, as between the atoms. Most metals' empty p shells aren't projected on, so their neighbours' counts and shares take in part of that weight.", "The empty d shells of Ba and Sr are projected on for the shares, and not for the counts.", "The d shells of Ba and Sr are wide enough to take in part of the neighbours' states, so their weight at the Fermi level can be too high.", "These states are calculated without spin–orbit coupling, which would split Ba 5p."], "caution": "The crystal's structure or ground state is in some doubt; see the notes after the results.", "structure": {"cell": {"a": 4.648, "c": 34.087}, "sites": [["Ba", "3a", 0, 0, 0], ["Ba", "3a", 0, 0, 0.2299], ["Sr", "3a", 0, 0, 0.4498], ["As", "3a", 0, 0, 0.6147]], "relaxed_in": "r²SCAN+rVV10", "starting_structure": "a calculated one from the Alexandria database"}, "values": {"filled_shells": {"Ba 5p": {"electrons_per_atom": 6.0, "centre_eV": -13.97, "lower_mark_eV": -14.3, "upper_mark_eV": -13.8}, "As 4s": {"electrons_per_atom": 1.8, "centre_eV": -9.47, "lower_mark_eV": -11.1, "upper_mark_eV": -9.4}, "As 4p": {"electrons_per_atom": 5.0, "centre_eV": -1.57, "lower_mark_eV": -2.6, "upper_mark_eV": -1.1}}, "states_at_the_fermi_level_per_eV_per_atom": 0.37, "mean_states_per_eV_per_atom_in_ranges_from_the_fermi_level": {"−1.5 to 0 eV": 0.84, "−0.3 to 0 eV": 0.43, "0 to 0.3 eV": 0.42, "0 to 1.5 eV": 1.09}, "shares_at_the_fermi_level_percent": {"Sr 4d": 36, "Ba 5d": 32, "As 4p": 5, "As 4s": 1, "the rest": 26}, "states_at_the_fermi_level_per_eV_per_atom_of_its_element": {"Ba 5d": 0.23, "Sr 4d": 0.52, "As 4s": 0.02, "As 4p": 0.071}}, "ground_state": {"method": "r²SCAN+rVV10", "program": "our DFT code", "energy_above_hull_meV_per_atom": 82, "magnetic_order": "ferromagnetic"}, "notes_on_the_results": {"notes": ["Within 1.5 eV of the Fermi level the density of states, per eV and atom and averaged over about 0.1 eV, is highest (2.27) at −1.40 eV. It stays above half of that from −1.63 to −1.12 eV, which reaches beyond those 1.5 eV. Within 1.5 eV of the Fermi level it is lowest (0.33) at +0.05 eV.", "The remaining notes are on the crystal's structure and ground state.", "DFT often gives a metal weak moments that the real one lacks, so this one's may not be real."]}, "run_times": {"this_property": ["Our DFT code, r²SCAN+rVV10 single point with density of states, 2 runs (4 atoms, 9×9×9 k-mesh, 17×17×17 k-mesh for the density of states, spin-polarised): 3.0 to 4.8 min each on 16 vCPUs (AMD EPYC).", "Of these, the runs added for the analysis of the shells (methods run: r²SCAN+rVV10) used 49 vCPU-minutes.", "Of these, the runs added for the analysis of the Fermi level (methods run: r²SCAN+rVV10) used 77 vCPU-minutes.", "A calculation may also rest on runs that weren't added for it."]}}